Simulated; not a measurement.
{"formula": "HfVCr", "space_group": "Imma", "property": "magnetic ground state among collinear orders", "method": {"name": "r²SCAN", "program": "dft", "known_error": "On metals of V to Ni other than oxides and halides in our tests, it told rightly whether a magnet has a net moment or is an antiferromagnet in 82 of 96, made strong magnets' net moments 14% too large on average, and gave moments to 13 of 22 that have no magnetic order. Its competing phases and elements may have used any of our builds. Put on one zero, their energies agreed within 0.13 meV per atom in nine of ten, but about one magnetic run in fifty ended in another state."}, "notes": ["The moments are spins alone, and a site's is that within a sphere whose radius is about 0.4 of its atom's shortest bond.", "The values with spin–orbit coupling rest on a further run, with no atom moved and the spins started along c. All the others leave it out.", "r²SCAN puts the magnetic metals Cr, Fe and Co too low in energy beside many of their compounds, so one that has been made can seem unstable, most of all where that element is among its competing phases.", "Plain r²SCAN's moments in the antiferromagnetic metals that we tested were about right where the measured ones are large, but 1 to 2 μB too high where those are about 2 μB or less. Plain r²SCAN also gives moments, small or large, to many metals that have no magnetic order."], "caution": "Some of these results are doubtful; see the notes after them.", "structure": {"cell": {"a": 5.069, "b": 5.143, "c": 7.354}, "sites": [["Hf", "4e", 0, 0.25, 0.6259], ["V", "4a", 0, 0, 0], ["Cr", "4c", 0.25, 0.25, 0.25]], "relaxed_in": "r²SCAN", "starting_structure": "a calculated one from the Open Quantum Materials Database"}, "values": {"magnetic_order": "antiferromagnetic", "kind_of_order_is_decided_in_this_method": true, "net_moment_μB_per_formula_unit": 0.0, "site_moments_μB": {"V": [0.25, -0.25], "Cr": [2.03, -2.03]}, "with_spin_orbit": {"sizes_of_spin_moments_μB": {"V": 0.32, "Cr": 2.01}}, "without_it_on_the_same_k_points": {"sizes_of_spin_moments_μB": {"V": 0.35, "Cr": 2.03}}, "list_of_orders": [{"order": "spins opposed in all of the Cr–Cr pairs at 2.53 Å and all at 4.49 Å (no moment on V)", "energy_meV_per_magnetic_atom": -56}, {"order": "spins opposed in all of the Cr–Cr pairs at 2.53 Å and none at 4.49 Å (no moment on V)", "energy_meV_per_magnetic_atom": -9.8}, {"order": "Cr opposed to V (spins opposed in none of the Cr–Cr pairs at 2.53 Å, none of the V–V pairs at 2.57 Å, all of the Cr–V pairs at 2.58 Å and none of the Cr–Cr pairs at 4.49 Å) (1.0 μB on V and 1.2 μB on Cr)", "energy_meV_per_magnetic_atom": 0}]}, "ground_state": {"method": "r²SCAN", "program": "dft", "energy_above_hull_meV_per_atom": 32}, "notes_on_the_results": {"notes": ["By their coarse meshes of k-points, the list's energies can be several meV off.", "Spins are opposed in all of the Cr–Cr pairs at 2.53 Å. The spins form alternating (101) layers, 2.1 Å apart.", "This is the lowest state found from 23 collinear starts. The list's distances and energies, per Cr, are from rougher runs with fewer k-points, on one structure close to the final one. The order that ends lowest has all of Cr–Cr at 2.53 Å, all of V–V at 2.57 Å, half of Cr–V at 2.58 Å and all of Cr–Cr at 4.49 Å opposed. With the two compared states relaxed and with the full k-points, this state lies 35 meV per Cr below the state that parallel spins led to. The order that is lowest in the list ends 0.2 meV per Cr above this one. Some spins of a parallel start turned over by themselves, so there is no relaxed parallel state to compare with.", "In its magnetic order, a distortion strains the crystal by up to 0.5%, which is averaged out in the structure that is given."]}}